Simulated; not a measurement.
{"formula": "TaNbPd", "space_group": "I4mm", "property": "plasma frequency and Fermi velocity", "method": {"name": "r²SCAN", "program": "The DFT code and BoltzTraP2 26.3.1", "known_error": "In our tests on 28 metals, its plasma frequencies missed the measured ones by 13% in the median and were mostly too high, most of all in the magnets Fe and FeSn, at 1.7 and 2.6 times the measured."}, "notes": ["BoltzTraP2 interpolated the bands from 387 irreducible k-points. The sums over the Fermi surface are at 300 K, without spin–orbit coupling. The plasma frequency is Drude's, unscreened. All electrons are taken to have one mean free path λ, which isn't calculated. Correlations that make electrons heavier are left out."], "caution": "The crystal's structure or ground state is in some doubt; see the notes after the results.", "values": {"plasma_frequency_eV": 5.81, "rms_fermi_velocity_1e5_m_per_s": 5.0, "resistivity_times_mean_free_path_1e-16_ohm_m2": 7.87, "lowest_plasma_frequency_eV": 5.29, "highest_plasma_frequency_eV": 6.05, "resistivity_times_mean_free_path_along_best_axis_1e-16_ohm_m2": 6.8, "resistivity_times_mean_free_path_along_worst_axis_1e-16_ohm_m2": 11.5}, "structure": {"cell": {"a": 2.804, "c": 12.807}, "sites": [["Ta", "2a", 0, 0, 0], ["Nb", "2a", 0, 0, 0.3228], ["Pd", "2a", 0, 0, 0.659]], "relaxed_in": "r²SCAN", "starting_structure": "a calculated one from the Alexandria database"}, "ground_state": {"method": "r²SCAN", "program": "dft", "energy_above_hull_meV_per_atom": 43, "magnetic_order": "none"}, "notes_on_the_results": {"notes": ["The plasma frequency is 6.05 eV in the ab plane and 5.29 along c, with a root mean square of 5.81. On their own k-mesh, these sums have 0.87 states per eV and atom at the Fermi level.", "The resistivity times λ is 6.80 × 10⁻¹⁶ Ω m² in the ab plane and 11.5 along c, with a harmonic mean of 7.87.", "The remaining notes are on the crystal's structure and ground state.", "The crystal lies 43 meV per atom above another structure of this formula, one from Alexandria in space group P4/nmm."]}, "run_times": {"this_property": ["r²SCAN single point with band energies, 3 runs (3 atoms, 1,125 k-points): from 14 s (bands at 157 k-points) to 21 s (bands at 320 k-points) on 4 vCPUs (Intel Xeon), summing to 50 s.", "BoltzTraP2, band interpolation and Boltzmann transport, 2 runs (3 atoms, 4 bands): 8 s (157 irreducible k-points) and 10 s (387 irreducible k-points) on 4 vCPUs (AMD EPYC).", "Together these used 4.5 vCPU-minutes."]}}